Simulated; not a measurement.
{"formula": "Eu(SeO3)Cl", "space_group": "Pnma", "property": "electronic permittivity and Born charges", "method": {"name": "HSE06 perturbation theory, with the ions held, on the structure from r²SCAN, in its magnetic order and averaged over that order's domains", "program": "dft", "known_error": "In our tests of HSE06 on 15 magnetic insulators, beside four in which it gave no value or didn't finish, the electronic permittivity was typically 6% from the measured one, and no crystal's mean error was much over 10%, except in two compounds of Eu, whose values were 20 and 51% too high."}, "notes": ["The indices and the reflectance, at normal incidence, hold well below the gap and above the vibrations, and the polarisability is by Clausius and Mossotti's relation. A single permittivity is a mean over directions, and the single index and the reflectance follow from the mean electronic permittivity. The principal indices are listed lowest first, and the birefringence is their spread.", "Tensors have x along a and y in the plane of a and b, and a Born tensor is that of the atom at its site's listed position, with a row for each direction of the field. An element's sites are numbered in the structure's order.", "The structure's stability wasn't tested in HSE06.", "The remaining notes are on the crystal's structure and ground state.", "r²SCAN puts Eu's filled 4f levels too high, which narrows the gap of a compound of divalent Eu or closes it, and its volume can be 5% too small. It also binds trivalent Eu too weakly, by about 0.6 eV for each Eu atom beyond its usual error, in our test against measurement.", "Beside the open 4f shell of trivalent Ce, Eu or Yb, the gap in r²SCAN usually opens at the 4f levels, and was 4 to 8 times too narrow in our tests on five oxides.", "r²SCAN can choose the wrong magnetic order, or give one to a crystal that really has none."], "caution": "Some of these results are doubtful; see the notes after them.", "values": {"electronic_permittivity": 3.15, "refractive_index": 1.78, "principal_refractive_indices": [1.724, 1.759, 1.841], "birefringence": 0.117, "reflectance_below_the_gap": 0.078, "electronic_polarisability_Å3_per_formula_unit": 11.6, "electronic_permittivity_tensor": [[2.97, 0, 0], [0, 3.09, 0], [0, 0, 3.39]], "born_charges_e": [{"site": "Eu", "mean": 4.19, "tensor": [[3.84, 0, -0.22], [0, 4.24, 0], [0.02, 0, 4.5]]}, {"site": "Se", "mean": 2.93, "tensor": [[2.25, 0, -0.74], [0, 2.99, 0], [-0.48, 0, 3.56]]}, {"site": "Cl", "mean": -1.3, "tensor": [[-1.51, 0, -0.59], [0, -0.74, 0], [-0.63, 0, -1.64]]}, {"site": "O1", "mean": -1.9, "tensor": [[-1.1, 0, 1.0], [0, -0.79, 0], [0.09, 0, -3.81]]}, {"site": "O2", "mean": -1.97, "tensor": [[-1.74, -0.24, -0.41], [-0.78, -2.86, -0.36], [-0.86, -0.56, -1.3]]}]}, "structure": {"cell": {"a": 7.311, "b": 7.104, "c": 8.96}, "sites": [["Eu", "4c", 0.1107, 0.25, 0.0402], ["Se", "4c", 0.2139, 0.25, 0.6345], ["Cl", "4c", 0.453, 0.25, 0.1794], ["O", "4c", 0.2567, 0.25, 0.8186], ["O", "8d", 0.1422, 0.5754, 0.0715]], "relaxed_in": "r²SCAN", "starting_structure": "a calculated one from the Materials Project"}, "ground_state": {"method": "r²SCAN", "program": "dft", "energy_above_hull_meV_per_atom": 0, "magnetic_order": "antiferromagnetic", "kind_of_order_is_decided_in_this_method": false}, "notes_on_the_results": {"notes": ["Where the gap without exact exchange is narrow or closed, as it is here, HSE06's electronic permittivity can be far off.", "The remaining notes are on the crystal's structure and ground state.", "Its Eu has a moment of about 6 μB, which marks it as trivalent, or nearly so. The real trivalent ion has no moment in its ground state, since its orbital moment, which is left out here, cancels its spin. r²SCAN also puts its one empty majority-spin 4f level at or just above the Fermi level, which closes any real gap or makes it far too narrow.", "The magnetic order is undecided, since the states that were compared may fill their orbitals differently.", "In its magnetic order, a distortion strains the crystal by up to 0.4% and shifts atoms by up to 0.03 Å, which is averaged out in the structure that is given."]}, "run_times": {"this_property": ["HSE06 single point (48 atoms, 12 k-points, spin-polarised): 3.6 min on 16 vCPUs (AMD EPYC).", "HSE06 DFPT permittivity and Born charges with their ground state (48 atoms, 12 k-points, further k-points of its own for the field's response, spin-polarised): 33 min on 32 vCPUs (AMD EPYC).", "Together these used 18 vCPU-hours."]}}